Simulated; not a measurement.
{"formula": "Ba8Pd5Ag", "space_group": "I-4", "property": "plasma frequency and Fermi velocity", "method": {"name": "r²SCAN", "program": "The DFT code and BoltzTraP2 26.3.1", "known_error": "In our tests on 28 metals, its plasma frequencies missed the measured ones by 13% in the median and were mostly too high, most of all in the magnets Fe and FeSn, at 1.7 and 2.6 times the measured."}, "notes": ["BoltzTraP2 interpolated the bands from 8985 irreducible k-points. The sums over the Fermi surface are at 300 K, without spin–orbit coupling. The plasma frequency is Drude's, unscreened. All electrons are taken to have one mean free path λ, which isn't calculated. Correlations that make electrons heavier are left out."], "structure": {"cell": {"a": 9.928, "c": 9.823}, "sites": [["Ba", "8g", 0.06, 0.3078, 0.9331], ["Ba", "8g", 0.0669, 0.1794, 0.3167], ["Pd", "2a", 0, 0, 0], ["Pd", "8g", 0.1295, 0.2473, 0.6253], ["Ag", "2c", 0, 0.5, 0.25]], "relaxed_in": "r²SCAN", "starting_structure": "a calculated one from the Alexandria database"}, "values": {"plasma_frequency_eV": 2.03, "rms_fermi_velocity_1e5_m_per_s": 2.64, "resistivity_times_mean_free_path_1e-16_ohm_m2": 37.5, "lowest_plasma_frequency_eV": 2.01, "highest_plasma_frequency_eV": 2.04, "resistivity_times_mean_free_path_along_best_axis_1e-16_ohm_m2": 37.1, "resistivity_times_mean_free_path_along_worst_axis_1e-16_ohm_m2": 38.2}, "ground_state": {"method": "r²SCAN", "program": "dft", "energy_above_hull_meV_per_atom": 27, "magnetic_order": "none"}, "notes_on_the_results": {"notes": ["The plasma frequency is 2.04 eV in the ab plane and 2.01 along c, with a root mean square of 2.03. On their own k-mesh, these sums have 0.78 states per eV and atom at the Fermi level.", "The resistivity times λ is 37.1 × 10⁻¹⁶ Ω m² in the ab plane and 38.2 along c, with a harmonic mean of 37.5."]}, "run_times": {"this_property": ["r²SCAN single point with band energies, 25 runs (14 atoms, 96 k-points): from 14 s (bands at 32 k-points) to 5.7 min (bands at 999 k-points) on 16 vCPUs, summing to 49 min.", "BoltzTraP2, band interpolation and Boltzmann transport, 5 runs (14 atoms, 6 bands): from 2 s (32 irreducible k-points) to 10 s (1,155 irreducible k-points) on 4 vCPUs (AMD EPYC), summing to 21 s.", "BoltzTraP2, band interpolation and Boltzmann transport, 2 runs (14 atoms, 6 bands): 41 s (3,504 irreducible k-points) and 4.0 min (8,985 irreducible k-points) on 32 vCPUs.", "Together these used 16 vCPU-hours."]}}